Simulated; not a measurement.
{"formula": "Pd6Cu5In", "space_group": "Cmmm", "property": "plasma frequency and Fermi velocity", "method": {"name": "r²SCAN", "program": "The DFT code and BoltzTraP2 26.3.1", "known_error": "In our tests on 28 metals, its plasma frequencies missed the measured ones by 13% in the median and were mostly too high, most of all in the magnets Fe and FeSn, at 1.7 and 2.6 times the measured."}, "notes": ["BoltzTraP2 interpolated the bands from 516 irreducible k-points. The sums over the Fermi surface are at 300 K, without spin–orbit coupling. The plasma frequency is Drude's, unscreened. All electrons are taken to have one mean free path λ, which isn't calculated. Correlations that make electrons heavier are left out."], "values": {"plasma_frequency_eV": 5.46, "rms_fermi_velocity_1e5_m_per_s": 8.7, "resistivity_times_mean_free_path_1e-16_ohm_m2": 14.7, "lowest_plasma_frequency_eV": 5.35, "highest_plasma_frequency_eV": 5.51, "resistivity_times_mean_free_path_along_best_axis_1e-16_ohm_m2": 14.5, "resistivity_times_mean_free_path_along_worst_axis_1e-16_ohm_m2": 15.1}, "structure": {"cell": {"a": 4.275, "b": 12.815, "c": 6.074}, "sites": [["Pd", "4k", 0, 0, 0.2394], ["Pd", "8n", 0, 0.3296, 0.2437], ["Cu", "2b", 0.5, 0, 0], ["Cu", "4i", 0, 0.1654, 0], ["Cu", "4j", 0, 0.1687, 0.5], ["In", "2c", 0.5, 0, 0.5]], "relaxed_in": "r²SCAN", "starting_structure": "a calculated one from the Open Quantum Materials Database"}, "ground_state": {"method": "r²SCAN", "program": "dft", "energy_above_hull_meV_per_atom": 0, "magnetic_order": "none"}, "notes_on_the_results": {"notes": ["The plasma frequency is 5.51 eV along b, 5.50 along c and 5.35 along a, with a root mean square of 5.46. On their own k-mesh, these sums have 0.21 states per eV and atom at the Fermi level.", "The resistivity times λ is 14.5 × 10⁻¹⁶ Ω m² along c, 14.7 along b and 15.1 along a, with a harmonic mean of 14.7."]}, "run_times": {"this_property": ["r²SCAN single point with band energies, 5 runs (12 atoms, 270 k-points): from 13 s (bands at 88 k-points) to 25 s (bands at 320 k-points) on 16 vCPUs (AMD EPYC), summing to 1.7 min.", "BoltzTraP2, band interpolation and Boltzmann transport, 3 runs (12 atoms): from 8 s (7 bands, 88 irreducible k-points) to 12 s (7 bands, 516 irreducible k-points) on 4 vCPUs (Intel Xeon), summing to 28 s.", "Together these used 29 vCPU-minutes."]}}